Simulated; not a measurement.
{"formula": "MnTi2F9", "space_group": "C2/m", "property": "band gap", "method": {"name": "HSE06, without phonons or spin–orbit coupling", "program": "dft", "known_error": "In our tests HSE06 and r²SCAN disagreed on which magnets are half-metals, as on Co₂MnSi and Co₂FeSi, and we have no test of one spin's gap against measurement."}, "notes": ["Those differ slightly, which adds to the error of any difference between the runs, and can by itself fail a check.", "HSE06 exaggerates a metal's splitting of the spins, and can make a half-metal of one that really has no such gap, or no moments.", "The calculation keeps the crystal's symmetry, so it could miss a gap that needs orbitals or charges to order, or atoms to pair.", "The remaining notes are on the crystal's structure and ground state.", "r²SCAN+U can choose the wrong magnetic order, or give one to a crystal that really has none.", "With a U, an order of the d orbitals can distort a crystal far more than it really does."], "caution": "The crystal's structure or ground state is in some doubt; see the notes after the results.", "structure": {"cell": {"a": 9.662, "b": 5.588, "c": 6.89, "beta": 90.1}, "sites": [["Mn", "2a", 0, 0, 0], ["Ti", "4i", 0.3328, 0, 0.6658], ["F", "2d", 0, 0.5, 0.5], ["F", "4f", 0.25, 0.25, 0.5], ["F", "4i", 0.1736, 0, 0.8148], ["F", "8j", 0.0841, 0.2594, 0.1824]], "relaxed_in": "r²SCAN+U (U = 1.7 eV on Mn and 1.4 eV on Ti)", "starting_structure": "a calculated one, made by putting other elements into a structure from the Materials Project or the Crystallography Open Database and relaxing it with the learned potential PET-OMat"}, "values": {"band_gap_eV": 0.0, "gap_of_one_spin_eV": 7.19, "sizes_of_the_largest_moments_within_atomic_spheres_μB": {"Mn": 4.25, "Ti": 0.38}}, "ground_state": {"method": "r²SCAN+U", "program": "dft", "energy_above_hull_meV_per_atom": 30, "band_gap_eV": 0.0, "magnetic_order": "ferromagnetic", "kind_of_order_is_decided_in_this_method": false}, "notes_on_the_results": {"notes": ["The bands touch, cross or nearly do, so any gap is under 0.05 eV.", "The band edges aren't followed once the gap has closed, so how far the bands overlap or have crossed is unknown.", "It is a half-metal in HSE06: the minority spin has a gap of 7.19 eV, with the Fermi level about 5.6 eV above the gap's lower edge.", "In r²SCAN+U it is a half-metal too.", "The remaining notes are on the crystal's structure and ground state.", "The crystal's structure is within 0.1 Å of space group P-3m1.", "The crystal's relaxation began in space group P-3m1 with 12 atoms in the primitive cell, and didn't keep that symmetry.", "The magnetic order is undecided, since the lowest states are too close to rank with confidence.", "The crystal comes out as a metal with its U, which suits insulators: a U favours moments, and an order of charges or orbitals that would open a gap can be missed."]}, "run_times": {"this_property": ["HSE06 single point with band energies (12 atoms, 90 k-points, bands at 7 k-points, spin-polarised): 79 s on 16 vCPUs (AMD EPYC).", "PBEsol+U single point, 2 runs (12 atoms, 18 k-points, spin-polarised): 6 to 7 s each on 4 vCPUs (AMD EPYC).", "PBEsol+U search for the lowest filling of the orbitals (12 atoms, 18 k-points, spin-polarised, light settings): 60 s on 4 vCPUs (AMD EPYC).", "HSE06 single point with band energies (12 atoms, 90 k-points, bands at 7 k-points, spin-polarised): 11 min on 16 vCPUs (Intel Xeon).", "Together these used 3.3 vCPU-hours."]}}